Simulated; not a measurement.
{"formula": "Rb2HgCl2F2", "space_group": "I4/mmm", "property": "effective masses", "method": {"name": "r²SCAN+rVV10 without spin–orbit coupling or phonons, as the bare bands' conductivity masses, averaged over each edge's carriers at 300 K", "program": "The DFT code and BoltzTraP2 26.3.1", "known_error": "In our tests against HSE06 with spin–orbit coupling, r²SCAN's mean masses were 8% off for the electrons of 12 semiconductors and 13% off for the holes of nine, which were mostly too light."}, "notes": ["A carrier's mass is the harmonic mean over directions.", "The distance to the next band is the least at one k-point, among the states within 0.1 eV of the edge.", "Spin–orbit coupling on its heavy atoms can change the masses markedly.", "Values are capped at 50 mₑ. A heavier mass is only rough, and the interpolation's noise can make it far too light.", "Coordinates of k are in the reciprocal axes of the conventional cell.", "The remaining notes are on the crystal's structure and ground state.", "The gap of a halide in r²SCAN+rVV10 is typically 25 to 35% too narrow, by our tests."], "structure": {"cell": {"a": 4.705, "c": 15.328}, "sites": [["Rb", "4e", 0, 0, 0.3788], ["Hg", "2a", 0, 0, 0], ["Cl", "4e", 0, 0, 0.1646], ["F", "4c", 0, 0.5, 0]], "relaxed_in": "r²SCAN+rVV10", "starting_structure": "a calculated one, made by putting other elements into a structure from the Materials Project or the Crystallography Open Database and relaxing it with the learned potential PET-OMat"}, "values": {"electron_mass_mₑ": 0.57, "electron_masses_by_direction_mₑ": {"in the ab plane": 0.67, "along c": 0.44}, "electron_density_of_states_mass_mₑ": 0.57, "effective_density_of_conduction_states_at_300_K_per_cm3": 1.1e+19, "conduction_bottom_at": "Γ", "distance_to_the_next_conduction_band_eV": 3.77, "hole_mass_mₑ": 2.8, "hole_masses_by_direction_mₑ": {"in the ab plane": 1.9, "along c": "over 50"}, "hole_density_of_states_mass_mₑ": 7.3, "effective_density_of_valence_states_at_300_K_per_cm3": 5e+20, "valence_top_at": "zone-boundary point k = (0.5, 0.5, 0.5)", "distance_to_the_next_valence_band_eV": 0.24}, "ground_state": {"method": "r²SCAN+rVV10", "program": "dft", "energy_above_hull_meV_per_atom": 0, "magnetic_order": "none"}, "notes_on_the_results": {"notes": ["Holes, whose edge lies at the zone-boundary point k = (0.5, 0.5, 0.5): 1.88 mₑ in the ab plane and 66 along c, with a harmonic mean of 2.78. Their density-of-states mass, with all bands and valleys, is 7.34 mₑ. At the edge's own wavevector, the next band lies 0.24 eV lower. Among the states within 0.1 eV of the edge, that vertical distance is no smaller."]}, "run_times": {"this_property": ["r²SCAN+rVV10 single point with band energies (7 atoms, 75 k-points, bands at 48 k-points): 8 s on 4 vCPUs (AMD EPYC).", "r²SCAN+rVV10 single point with band energies, 4 runs (7 atoms, 75 k-points): from 7 s (bands at 208 k-points) to 15 s (bands at 262 k-points) on 16 vCPUs, summing to 38 s.", "BoltzTraP2, band interpolation and Boltzmann transport (7 atoms, 3 bands, 478 irreducible k-points): 4 s on 4 vCPUs (Intel Xeon).", "Together these used 11 vCPU-minutes."]}}